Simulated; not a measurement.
{"material": "amorphous Si₅₄Ba₃₈Y₈ oxynitride with 44% N", "family": "silicate glasses and oxynitrides", "design": {"base": "Si", "second": "Y", "second_percent": 8, "third": "Ba", "third_percent": 38, "fourth": null, "fourth_percent": 0, "nitrogen": 44}, "nominal_atomic_percent": {"Ba": 16.56, "N": 24.83, "O": 31.6, "Si": 23.53, "Y": 3.49}, "method": "The learned potential PET-MAD-S 1.6 cooled 6 melts of about 101 atoms (starting temperature 3400 to 4400 K) at 75 to 97 K/ps, with its pressure corrected to DFT's, to 45% of their starting temperature, and then to 300 K in a few ps. r²SCAN+rVV10 then relaxed each glass's atoms and volume at 0 K. Springs kept the hot anions from pairing. So fast a quench leaves more disorder than a real glass has, and the composition may really crystallise or unmix. VASP then calculated the cells in r²SCAN+rVV10 at one k-point, without spin. A cell counts as relaxed if no force is over 0.15 eV/Å. A learned potential proposes how the ions follow a strain or a field, and directions in which it slides are pinned. That can leave one cell's modulus a fifth too high. The moduli are Voigt's averages, an upper bound. Neighbours are counted within 1.32 times the cation's usual distance to its three nearest anions, and their means are over the cations. The mean bond length averages each kind of bond's median. The formation energy is from the elements' crystals and molecules, whose runs had their own cutoff and k-meshes, with no correction. The electrons' responses are plain r²SCAN's. The spectrum is of independent electrons on a finer mesh, with the empty bands raised by HSE06's shift. Tauc's line is fitted where α is 30,000 to 200,000 per cm, and no gap is given where it ends well below the cells' lowest transitions. The index is at 633 nm, from ε∞ in a finite field, with that spectrum's dispersion.", "check_against_measurements": {"summary": "Against measurements on dense films and bulk glasses of oxides and oxynitrides, this method's mean error, and its root-mean-square error in a change, were: density 1% low and 5% (45 cases); Young's modulus 18% low and 21% (29 cases); index 1% high and 3% (34 cases); dielectric constant κ 3% low and 37% (76 cases); Tauc gap 13% low and 23% (31 cases, and 1 with no value). Over amorphous materials of all sorts, they were 1% high and 2% for 50 bond lengths, and 1% high and 13% for 53 coordination numbers. No formation energy or thermal conductivity was compared.", "properties": {"density": {"bar": "met", "least_change_taken_as_resolved": "12%"}, "Young's modulus": {"bar": "missed, with an error in a change of 21% (23% among films), against a bar of 11% and 64% for predicting no change", "least_change_taken_as_resolved": "26%"}, "refractive index": {"bar": "missed, with an error in a change of 4.1% among films, against a bar of 3.5% and 19% for predicting no change", "least_change_taken_as_resolved": "7%"}, "dielectric constant κ": {"bar": "missed, with an error in a change of 37% (45% among films), against a bar of 15% and 90% for predicting no change", "least_change_taken_as_resolved": "45%"}, "Tauc gap": {"bar": "missed, with an error in a change of 23%, against a bar of 9% and 39% for predicting no change", "least_change_taken_as_resolved": "26%"}, "mean bond length": {"bar": "missed, with an error in a change of 2.7% among films, against a bar of 2% and 22% for predicting no change", "least_change_taken_as_resolved": "4%"}, "mean coordination number": {"bar": "missed, with an error in a change of 13% (15% among films), against a bar of 10% and 69% for predicting no change", "least_change_taken_as_resolved": "17%"}}}, "density_g_per_cm3": {"mean": 4.308, "standard_error": 0.05, "cells": 6}, "youngs_modulus_gpa": {"mean": 76.611, "standard_error": 3.495, "cells": 5}, "refractive_index": {"mean": 1.899, "standard_error": 0.011, "cells": 4}, "static_dielectric_constant": {"mean": 12.39, "standard_error": 0.66, "cells": 4}, "tauc_gap_ev": {"mean": 3.813, "standard_error": 0.091, "cells": 4}, "mean_coordination": {"mean": 5.358, "standard_error": 0.057, "cells": 6}, "mean_bond_length_angstrom": {"mean": 2.33, "standard_error": 0.008, "cells": 6}, "formation_energy_ev_per_atom": {"mean": -2.335, "standard_error": 0.008, "cells": 6}, "reuss_lower_bound_on_youngs_modulus_gpa": 68.792, "neighbours": {"Ba": {"N": {"number": 2.733, "median_distance_angstrom": 2.929}, "O": {"number": 4.436, "median_distance_angstrom": 2.769}}, "N": {"Ba": {"number": 1.828, "median_distance_angstrom": 2.929}, "Si": {"number": 2.099, "median_distance_angstrom": 1.714}, "Y": {"number": 0.411, "median_distance_angstrom": 2.399}}, "O": {"Ba": {"number": 2.333, "median_distance_angstrom": 2.769}, "Si": {"number": 1.307, "median_distance_angstrom": 1.655}, "Y": {"number": 0.344, "median_distance_angstrom": 2.314}}, "Si": {"N": {"number": 2.217, "median_distance_angstrom": 1.714}, "O": {"number": 1.755, "median_distance_angstrom": 1.655}}, "Y": {"N": {"number": 2.952, "median_distance_angstrom": 2.399}, "O": {"number": 3.143, "median_distance_angstrom": 2.314}}}, "spectrum": {"note": "Near and below the gap it includes the defect states that so fast a quench leaves.", "photon_energy_ev": [2.8, 3.3, 3.8, 4.3, 4.8, 5.3, 5.8, 6.3, 6.8], "epsilon_2": [0.0, 0.005, 0.037, 0.136, 0.447, 0.768, 1.247, 1.653, 2.184]}, "notes_on_the_results": {"remarks": ["Cell 4 gave no elastic constants. They came out unstable, which this method's noise can cause.", "HSE06's highest filled and lowest empty levels at Γ, which may be a defect's, lie 3.58, 3.00, 3.20, 3.53 eV apart in the cells. It puts the six levels on each side of the gap 0.85 eV further apart, on average, than r²SCAN does.", "Tauc's line is fitted to the cells' mean r²SCAN spectrum of independent electrons, raised by that much, where α is 30,000 to 200,000 cm⁻¹. α first reaches 10,000 cm⁻¹ at 4.25 eV and 100,000 cm⁻¹ at 5.35 eV.", "The cells' own indices are 1.918, 1.900, 1.868, 1.910, and those cells' mean density is 4.348 g/cm³."]}, "run_times": ["melt and quench on the learned potential PET-MAD-S 1.6 (with VASP's single points, to correct its pressure), 6 runs (99 to 103 atoms): 7,947 to 8,556 s each on 4 vCPUs (AMD EPYC).", "r²SCAN+rVV10 relaxation in VASP, 6 runs (99 to 103 atoms): 423 to 2,513 s each on 16 vCPUs (AMD EPYC, Intel Xeon).", "r²SCAN response to a field in VASP, 4 runs (99 to 103 atoms): 1,524 to 5,309 s each on 16 vCPUs (AMD EPYC).", "r²SCAN+rVV10 force constants in VASP, 4 runs (99 to 103 atoms): 535 to 720 s each on 16 vCPUs (AMD EPYC, Intel Xeon).", "r²SCAN+rVV10 elastic constants in VASP, 5 runs (99 to 103 atoms): 842 to 1,217 s each on 16 vCPUs (AMD EPYC, Intel Xeon).", "HSE06 levels in VASP, 4 runs (99 to 103 atoms): 263 to 359 s each on 16 vCPUs (AMD EPYC).", "r²SCAN optical spectrum in VASP, 4 runs (99 to 103 atoms): 824 to 1,383 s each on 16 vCPUs (AMD EPYC).", "r²SCAN+rVV10 elastic constants in VASP, with no result: 1,148 s on 16 vCPUs (AMD EPYC)."]}